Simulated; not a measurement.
{"formula": "Rb2Cu3NiF12", "space_group": "C2", "property": "magnetic ground state among collinear orders", "method": {"name": "r²SCAN+U (U = 3 eV on Cu and 2.4 eV on Ni)", "program": "dft", "known_error": "On oxides and halides with a U in our tests, it told rightly whether a magnet has a net moment or is an antiferromagnet in 158 of 184, missed measured ordered moments by 0.3 μB on average, and gave an order to 10 of 11 that really have none. Its competing phases and elements may have used any of our builds. Put on one zero, their energies agreed within 0.13 meV per atom in nine of ten, but about one magnetic run in fifty ended in another state."}, "notes": ["The moments are spins alone, and a site's is that within a sphere whose radius is about 0.4 of its atom's shortest bond.", "A label such as Cu2 counts that element's sites, in the structure's order.", "The crystal's structure is within 0.1 Å of space group C2/m.", "In our tests on five chlorides and bromides, the gap in r²SCAN with a U was up to 1.5 eV too narrow. We have tested no fluoride, whose gap may be several eV too narrow.", "Where Cu is beyond divalent, the gap and the moments can be false: r²SCAN with a U gave both to LaCuO₃, whose films are paramagnetic metals (Wang et al., arXiv:2504.07369, 2025).", "With a U, an order of the d orbitals can distort a crystal far more than it really does."], "caution": "Some of these results are doubtful; see the notes after them.", "structure": {"cell": {"a": 12.295, "b": 7.203, "c": 7.051, "beta": 123.99}, "sites": [["Rb", "4c", 0.1286, 0, 0.88], ["Cu", "2a", 0, 0.501, 0], ["Cu", "4c", 0.2495, 0.25, 0.5008], ["Ni", "2b", 0, 0.4987, 0.5], ["F", "4c", 0.0759, 0.5003, 0.8325], ["F", "4c", 0.1241, 0.2847, 0.1875], ["F", "4c", 0.1242, 0.7164, 0.1854], ["F", "4c", 0.1268, 0.2948, 0.5759], ["F", "4c", 0.1271, 0.6979, 0.5698], ["F", "4c", 0.1935, 0.9993, 0.4602]], "relaxed_in": "r²SCAN+U (U = 3 eV on Cu and 2.4 eV on Ni)", "starting_structure": "a calculated one from the Alexandria database"}, "values": {"magnetic_order": "antiferromagnetic", "kind_of_order_is_decided_in_this_method": false, "net_moment_μB_per_formula_unit": 0.0, "site_moments_μB": {"Cu2": [1.18, -1.18], "Cu1": [0.81, -0.81], "Ni": [1.71, -1.71], "F2": [0.11, -0.11], "F3": [0.14, -0.14], "F4": [0.14, -0.14], "F5": [0.09, -0.09]}, "list_of_orders": [{"order": "Cu opposed to Ni (spins opposed in all of the Cu–Ni pairs at 3.54 Å, none of the Cu–Cu pairs at 3.60 Å and none at 6.11 Å)", "energy_meV_per_magnetic_atom": -29}, {"order": "spins opposed in 2/3 of the Cu–Ni pairs at 3.54 Å, 2/3 of the Cu–Cu pairs at 3.60 Å and 2/3 at 6.11 Å", "energy_meV_per_magnetic_atom": -29}, {"order": "the ground state's order (spins opposed in 2/3 of the Cu–Ni pairs at 3.54 Å, 2/3 of the Cu–Cu pairs at 3.60 Å and 1/3 at 6.11 Å)", "energy_meV_per_magnetic_atom": -22}, {"order": "parallel spins", "energy_meV_per_magnetic_atom": 0}]}, "ground_state": {"method": "r²SCAN+U", "program": "dft", "energy_above_hull_meV_per_atom": 0}, "notes_on_the_results": {"notes": ["By their coarse meshes of k-points, the list's energies can be several meV off.", "The crystal's relaxation began in space group R-3m with 18 atoms in the primitive cell, and didn't keep that symmetry.", "The magnetic order is undecided, since the runs disagree on how the lowest states rank. One of them has a net moment of 0.5 μB per formula unit, and the values are for another. Spins are opposed in all of the Cu1–Ni pairs at 3.53 Å and in none of the Cu2–Ni pairs at 3.55 Å. The spins form (011) layers 1.1 Å apart, two up and two down. The pairs that F bridges at over 140° are Cu–F–Cu at 3.60 Å (144°), all opposed.", "This is the lowest state found from nine collinear starts. The list's distances and energies, per Cu or Ni atom, are from rougher runs with fewer k-points, on the structure relaxed from parallel spins. With the two compared states relaxed and with the full k-points, this state lies 58 meV per Cu or Ni atom below parallel spins. The order that is lowest in the list ends 25 meV per Cu or Ni atom above this one. The list leaves out further states, from −21 up.", "This order ends lower than in the list, after a relaxation that shifts atoms by up to 0.20 Å.", "The electrons with a U may settle in several states, and this is the lowest that a search found in this cell. The orbitals with a U have less symmetry than the starting structure, and the atoms were free to follow."]}}